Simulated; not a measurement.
{"formula": "MgCu3", "space_group": "I4/mmm", "property": "orbital make-up of the electronic states", "method": {"name": "r²SCAN, with Löwdin's projections of the states", "program": "our DFT code", "known_error": "In our tests on 61 crystals, our DFT code and VASP agreed within 0.05 eV on a centre and 1 point on a share nine times in ten, but another choice of orbitals often changes a share by 10 to 60% of itself, and typically moves a centre by 0.1 eV, or by 0.3 for an early metal's d and 0.7 for a metal's p."}, "notes": ["Our DFT code projects the states on free atoms' orbitals, made orthogonal by Löwdin's method, and our own script averages over energy, so counts and shares are approximate.", "A shell's centre is the mean energy of the middle 80% of its filled states, over all its element's atoms, and its marks are the means around their 10% and 90% points. Its count includes its share of the bonds, so a formally empty shell has one too.", "Energies are from the Fermi level, and states are counted down to −12 eV. A shell may have gaps between its marks, so its centre is a mean and needn't be a level. Weight in a distant band can pull a mark far out, and the centre too.", "Densities of states are of both spins, and are converged to about 5%, except beside narrow peaks and in dips. Those at the Fermi level are averaged over about 0.1 eV, so beside a steep edge they take in its tail."], "caution": "Some of these results are doubtful; see the notes after them.", "structure": {"cell": {"a": 3.725, "c": 7.45}, "sites": [["Mg", "2a", 0, 0, 0], ["Cu", "2b", 0, 0, 0.5], ["Cu", "4d", 0, 0.5, 0.25]], "relaxed_in": "r²SCAN", "starting_structure": "a calculated one from the Alexandria database"}, "values": {"filled_shells": {"Cu 3d": {"electrons_per_atom": 9.8, "centre_eV": -3.13, "lower_mark_eV": -4.3, "upper_mark_eV": -2.1}}, "states_at_the_fermi_level_per_eV_per_atom": 0.29, "mean_states_per_eV_per_atom_in_ranges_from_the_fermi_level": {"−1.5 to 0 eV": 0.31, "−0.3 to 0 eV": 0.3, "0 to 0.3 eV": 0.29, "0 to 1.5 eV": 0.26}, "shares_at_the_fermi_level_percent": {"Cu 3d": 20, "the rest": 80}, "states_at_the_fermi_level_per_eV_per_atom_of_its_element": {"Cu 3d": 0.079}}, "ground_state": {"method": "r²SCAN", "program": "our DFT code", "energy_above_hull_meV_per_atom": 67, "magnetic_order": "none"}, "notes_on_the_results": {"notes": ["Within 1.5 eV of the Fermi level the density of states, per eV and atom and averaged over about 0.1 eV, is highest (0.38) at the lower end of that range. Within 1.5 eV of the Fermi level it is lowest (0.19) at the upper end of that range.", "The rest of the states lies in shells that aren't named, such as most elements' outer s, or in no orbital, as between the atoms. At the Fermi level it is so large that the named shells are a poor description. Most metals' empty p shells aren't projected on, so their neighbours' counts and shares take in part of that weight.", "The remaining notes are on the crystal's structure and ground state.", "The crystal's relaxation began in space group Immm with 4 atoms in the primitive cell, and ended within 0.03 Å of the higher symmetry of space group I4/mmm.", "Another structure of this formula, one built by analogy with a form of MgAu₃, in space group P6_3/mmc, lies 9 meV per atom below the crystal."]}, "run_times": {"this_property": ["Our DFT code, r²SCAN single point with density of states (4 atoms, 11×11×11 k-mesh, 20×20×20 k-mesh for the density of states): 21 s on 4 vCPUs (Intel Xeon)."]}}